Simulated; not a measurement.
{"material": "P4₂/mnm RuO₂(110) on Fm-3m HoAs(100)", "family": "joints between two conductors", "design": {"substrate": "HoAs", "film": "RuO2", "fit": 1}, "method": "One abrupt interface between two stoichiometric slabs in vacuum, at 0 K, with the film strained to the substrate. Indices are on the axes of each space group's standard setting. Each crystal was relaxed beforehand in r²SCAN+rVV10 in VASP. The learned potential PET-MAD ranked its faces and endings, and with D3 chose the arrangement, and but for magnetic metals and some other magnets set the film's thinning and inner displacements and each slab's far face, which DFT holds as they are. r²SCAN+rVV10 in our DFT code (PAW, 480 eV, dipole correction) relaxed up to 6 Å on each side of the interface, and the same atoms of each slab alone, for up to three pairs of endings. The values are those of the pair with the highest work of separation less the cost of its two cuts, which is the potential's less what the bare slabs gain in DFT.", "check_against_measurements": {"summary": "The works were compared with published values for 30 pairs. The 6 pairs of solid elements, whose values rest on estimated surface energies, were 0.27 J/m² off (root mean square), but the 24 of a metal on a carbide, nitride or boride, mostly measured as liquid drops and then raised by 28% (the median by which the solid metals' calculated surface energies exceed their liquids' measured surface tensions), were 1.3 J/m² too high on average, and their differences hardly beat predicting none (1.15 against 1.26 J/m²). The work functions of 41 faces, nearly all of elements, were 0.31 eV off, and 0.11 eV too low on average. Works between other compounds, and the distance, are unchecked. About a fifth of the library was added after this comparison: most of its magnets, ordered alloys and semimetals, every crystal of over 24 atoms, and those with Pr, Nd or a noble gas.", "properties": {"work of separation": {"bar": "missed, with an error in a change of 1.18 J/m², against a bar of 0.45 and 1.44 for predicting no change", "least_change_taken_as_resolved": "1.45 J/m²"}, "contact potential": {"bar": "missed, with an error in a change of 0.41 eV, against a bar of 0.30 and 0.82 for predicting no change", "least_change_taken_as_resolved": "0.45 eV"}}}, "known_limit": "Where our DFT code holds a lanthanide's 4f shell in the core, it uses pslibrary's PAW files with an added f projector. That projector was set by agreement with VASP, so a repeat in VASP isn't wholly independent.", "warnings": ["The 4f electrons of Ho are held in the core, as for a trivalent atom, by pslibrary's PAW files with an added f projector that was set by agreement with VASP.", "Nothing tests how far the two crystals would react in time, or whether this interface could be grown. Other faces, endings or oxygen contents can give very different values."], "caution": "Some of these results are doubtful; see the notes after them.", "substrate": {"formula": "HoAs", "space_group": "Fm-3m", "lattice_lengths_A": [5.763, 5.763, 5.763], "face": "(100)", "cells_in_the_ending": 1, "outer_planes_before_relaxing": "HoAs, HoAs at 2.9 Å", "on_the_relaxed_bare_face": "each element's outermost atom lies at a depth of 0.0 Å for As and 0.2 Å for Ho", "bare_work_function_eV": 4.04}, "film": {"formula": "RuO2", "space_group": "P4_2/mnm", "lattice_lengths_A": [4.469, 4.469, 3.11], "face": "(110)", "cells_in_the_ending": 1, "outer_planes_before_relaxing": "O, Ru₂O₂ at 1.2 Å, O at 2.5 Å", "on_the_relaxed_bare_face": "each element's outermost atom lies at a depth of 0.0 Å for O and 1.0 Å for Ru", "note": "The lattice lengths are the unstrained crystal's, and the bare levels the strained film's.", "bare_work_function_eV": 5.54}, "fit": "4 cells of RuO₂(110) on 5 of HoAs(100), with [1-12] along [01-3], in 83.0 Å² and 136 atoms; the film is strained by +3.6% and +2.0% in the plane and −1.2% along its normal", "values": {"work_of_separation_J_per_m2": 1.84, "shortest_distance_across_A": 1.88, "contact_potential_eV": 1.5}, "standard_errors": {}, "definitions": {"work_of_separation_J_per_m2": "The energy to part the interface into two relaxed slabs, with the film still strained.", "shortest_distance_across_A": "The shortest distance between an atom of the substrate and one of the film.", "contact_potential_eV": "The film's work function less the substrate's, on the bare faces that join."}, "search": ["the learned potential PET-MAD, with D3's dispersion, relaxed 32 placings, and has a work of separation of 1.75 J/m² for this one", "HoAs ends, before relaxing and in one cell of its face, in HoAs, HoAs at 2.9 Å", "RuO₂ ends, before relaxing and in one cell of its face, in O, Ru₂O₂ at 1.2 Å, O at 2.5 Å", "the potential has no spin, and was given Y in place of Ho"], "other_endings": [], "bonding": "shortest distance across 1.88 Å (O–As, the film's atom first); contacts within 1.17 times their covalent radii and 0.7 Å of both atoms' shortest: O–As 2.4 per nm² at 1.88 Å, O–Ho 9.6 per nm² at 2.05–2.44 Å, Ru–As 4.8 per nm² at 2.84–3.00 Å, Ru–Ho 2.4 per nm² at 2.89–2.90 Å", "structure": {"cell_A": [[4.075, 8.151, 0.0], [-8.151, 4.075, 0.0], [0.0, 0.0, 35.84]], "symbols": "Ho As Ho As Ho As Ho As Ho As Ho As Ho As Ho As Ho As Ho As Ho As Ho As Ho As Ho As Ho As Ho As Ho As Ho As Ho As Ho As O Ru Ru O O O O Ru Ru O O O O Ru Ru O O O O Ru Ru O O O O Ru Ru O O O O Ru Ru O O O O Ru Ru O O O O Ru Ru O O O O Ru Ru O O O O Ru Ru O O O O Ru Ru O O O O Ru Ru O O O O Ru Ru O O O O Ru Ru O O O O Ru Ru O O O O Ru Ru O O O", "substrate_atoms": 40, "positions_from_the_learned_potential_A": [[-2.04, 6.12, 7.0], [-4.08, 4.08, 6.85], [-4.08, 4.08, 9.8], [-2.04, 6.12, 9.83], [-1.99, 6.1, 12.76], [-4.08, 4.09, 12.64], [-4.15, 4.16, 15.51], [-1.9, 6.12, 15.58], [-2.04, 10.19, 7.0], [-4.08, 8.16, 6.85], [-4.08, 8.15, 9.8], [-2.04, 10.19, 9.83], [-2.03, 10.19, 12.75], [-4.06, 8.14, 12.65], [-4.0, 8.09, 15.53], [-2.03, 10.19, 15.83], [-6.12, 6.12, 7.0], [-0.0, 0.01, 6.85], [-0.0, 0.0, 9.8], [-6.12, 6.12, 9.83], [-6.16, 6.13, 12.76], [-4.07, 12.22, 12.73], [4.03, 8.12, 15.89], [-6.25, 6.1, 15.59], [2.04, 6.12, 7.0], [-0.0, 4.08, 6.85], [-0.0, 4.08, 9.8], [2.04, 6.12, 9.83], [2.07, 6.14, 12.67], [0.0, 4.08, 12.8], [-0.01, 4.07, 16.14], [1.97, 6.05, 15.51], [-2.04, 2.04, 7.0], [-0.0, 8.16, 6.85], [-0.0, 8.15, 9.8], [-2.04, 2.04, 9.83], [-2.06, 2.01, 12.68], [-0.0, 8.16, 12.73], [0.04, 8.17, 15.88], [-1.98, 2.1, 15.51], [-0.49, 5.58, 28.99], [-3.54, 4.56, 27.78], [0.03, 4.05, 27.94], [-1.88, 3.41, 27.91], [-4.18, 2.65, 27.92], [-0.48, 5.58, 26.67], [-3.55, 4.56, 25.91], [-0.49, 5.58, 24.75], [-3.03, 3.03, 24.73], [-0.84, 10.56, 24.74], [-1.15, 3.66, 24.74], [-3.54, 4.56, 23.54], [-0.49, 5.58, 22.82], [-3.54, 4.55, 21.65], [0.02, 4.05, 21.57], [-1.86, 3.41, 21.61], [-4.21, 2.63, 21.63], [-0.45, 5.56, 20.36], [-3.49, 4.53, 19.77], [-0.64, 5.69, 18.45], [-3.05, 3.03, 18.56], [-0.82, 10.55, 18.66], [-1.15, 3.62, 18.18], [-3.62, 4.58, 17.45], [0.53, 2.52, 28.99], [-2.52, 1.5, 27.78], [-7.11, 5.07, 27.94], [3.21, 8.51, 27.91], [0.92, 7.74, 27.92], [0.54, 2.52, 26.67], [-2.53, 1.5, 25.91], [0.53, 2.52, 24.75], [2.06, 8.13, 24.73], [0.18, 7.5, 24.74], [-0.13, 0.6, 24.74], [-2.53, 1.5, 23.54], [0.53, 2.52, 22.82], [-2.52, 1.49, 21.6], [-7.12, 5.08, 21.61], [3.23, 8.52, 21.61], [0.88, 7.73, 21.61], [0.49, 2.54, 20.36], [-2.49, 1.46, 19.66], [0.67, 2.42, 18.44], [2.05, 8.12, 18.44], [0.11, 7.56, 18.18], [-0.08, 0.54, 18.19], [-2.75, 1.5, 17.13], [-6.6, 3.54, 28.99], [2.57, 6.6, 27.78], [-2.01, 10.17, 27.94], [-3.92, 9.53, 27.91], [1.94, 4.69, 27.92], [-6.6, 3.54, 26.67], [2.57, 6.6, 25.91], [-6.6, 3.54, 24.75], [-5.07, 9.15, 24.73], [1.19, 4.44, 24.74], [-3.19, 9.77, 24.74], [2.57, 6.6, 23.54], [-6.6, 3.54, 22.82], [2.56, 6.61, 21.6], [-2.02, 10.16, 21.64], [-3.9, 9.55, 21.62], [1.89, 4.69, 21.61], [-6.64, 3.56, 20.45], [2.53, 6.63, 19.65], [-6.52, 3.46, 18.56], [-5.07, 9.14, 18.55], [1.18, 4.47, 18.18], [-3.23, 9.77, 18.66], [2.78, 6.6, 17.13], [-1.51, 8.64, 28.99], [-4.56, 7.62, 27.78], [-0.99, 7.11, 27.94], [-2.9, 6.47, 27.91], [-5.2, 5.71, 27.92], [-1.5, 8.64, 26.67], [-4.56, 7.62, 25.91], [-1.51, 8.64, 24.75], [-4.05, 6.09, 24.73], [-5.94, 5.46, 24.74], [-2.17, 6.72, 24.74], [-4.56, 7.62, 23.54], [-1.51, 8.63, 22.82], [-4.58, 7.63, 21.65], [-0.99, 7.09, 21.61], [-2.88, 6.48, 21.63], [-5.23, 5.7, 21.63], [-1.47, 8.61, 20.46], [-4.63, 7.64, 19.76], [-1.6, 8.71, 18.57], [-4.06, 6.08, 18.66], [-5.87, 5.38, 18.6], [-2.25, 6.79, 18.61], [-4.49, 7.57, 17.45]], "relaxed_positions_A": [[-2.04, 6.12, 7.0], [-4.08, 4.08, 6.85], [-4.08, 4.08, 9.8], [-2.04, 6.12, 9.83], [-1.99, 6.1, 12.73], [-4.09, 4.09, 12.62], [-4.14, 4.14, 15.45], [-1.87, 6.14, 15.58], [-2.04, 10.19, 7.0], [-4.08, 8.16, 6.85], [-4.08, 8.15, 9.8], [-2.04, 10.19, 9.83], [-2.04, 10.19, 12.69], [-4.06, 8.14, 12.62], [-4.0, 8.09, 15.46], [-2.03, 10.19, 15.9], [-6.12, 6.12, 7.0], [-0.0, 0.01, 6.85], [-0.0, 0.0, 9.8], [-6.12, 6.12, 9.83], [-6.17, 6.13, 12.73], [-4.08, 12.22, 12.72], [4.0, 8.09, 15.83], [-6.28, 6.08, 15.59], [2.04, 6.12, 7.0], [-0.0, 4.08, 6.85], [-0.0, 4.08, 9.8], [2.04, 6.12, 9.83], [2.06, 6.14, 12.63], [-0.0, 4.08, 12.76], [-0.0, 4.07, 16.0], [1.95, 6.05, 15.46], [-2.04, 2.04, 7.0], [-0.0, 8.16, 6.85], [-0.0, 8.15, 9.8], [-2.04, 2.04, 9.83], [-2.06, 2.01, 12.63], [0.0, 8.16, 12.72], [0.08, 8.21, 15.83], [-1.95, 2.09, 15.46], [-0.5, 5.59, 28.87], [-3.55, 4.57, 27.65], [0.02, 4.07, 27.82], [-1.89, 3.43, 27.79], [-4.18, 2.66, 27.8], [-0.49, 5.59, 26.55], [-3.55, 4.57, 25.79], [-0.49, 5.59, 24.63], [-3.04, 3.04, 24.61], [-0.85, 10.57, 24.62], [-1.16, 3.67, 24.62], [-3.55, 4.57, 23.42], [-0.5, 5.59, 22.69], [-3.54, 4.56, 21.54], [0.01, 4.06, 21.43], [-1.86, 3.43, 21.51], [-4.21, 2.65, 21.51], [-0.48, 5.58, 20.21], [-3.43, 4.59, 19.67], [-0.64, 5.73, 18.28], [-2.96, 3.08, 18.48], [-0.69, 10.62, 18.59], [-1.13, 3.65, 18.11], [-3.55, 4.61, 17.36], [0.52, 2.54, 28.87], [-2.53, 1.51, 27.65], [-7.11, 5.08, 27.82], [3.2, 8.52, 27.79], [0.91, 7.76, 27.8], [0.53, 2.54, 26.55], [-2.53, 1.52, 25.79], [0.52, 2.54, 24.63], [2.05, 8.14, 24.61], [0.17, 7.51, 24.62], [-0.14, 0.62, 24.62], [-2.53, 1.52, 23.42], [0.52, 2.53, 22.69], [-2.52, 1.51, 21.5], [-7.12, 5.09, 21.47], [3.23, 8.53, 21.49], [0.87, 7.75, 21.49], [0.5, 2.54, 20.21], [-2.44, 1.5, 19.57], [0.66, 2.4, 18.27], [2.05, 8.14, 18.38], [0.07, 7.64, 18.07], [-0.05, 0.49, 18.08], [-2.72, 1.54, 17.09], [-6.61, 3.55, 28.87], [2.57, 6.61, 27.65], [-2.02, 10.18, 27.82], [-3.93, 9.54, 27.79], [1.93, 4.7, 27.8], [-6.6, 3.55, 26.55], [2.56, 6.61, 25.79], [-6.61, 3.55, 24.63], [-5.08, 9.16, 24.61], [1.19, 4.46, 24.62], [-3.19, 9.79, 24.62], [2.56, 6.61, 23.42], [-6.61, 3.55, 22.69], [2.55, 6.62, 21.5], [-2.03, 10.18, 21.51], [-3.92, 9.55, 21.51], [1.88, 4.7, 21.51], [-6.63, 3.55, 20.33], [2.46, 6.62, 19.57], [-6.5, 3.34, 18.4], [-5.17, 9.12, 18.48], [1.15, 4.48, 18.11], [-3.37, 9.74, 18.59], [2.74, 6.59, 17.09], [-1.51, 8.65, 28.87], [-4.57, 7.63, 27.65], [-1.0, 7.12, 27.82], [-2.91, 6.48, 27.79], [-5.2, 5.72, 27.8], [-1.51, 8.65, 26.55], [-4.57, 7.63, 25.79], [-1.51, 8.65, 24.63], [-4.06, 6.1, 24.61], [-5.95, 5.47, 24.62], [-2.18, 6.73, 24.62], [-4.57, 7.63, 23.42], [-1.52, 8.65, 22.69], [-4.59, 7.64, 21.54], [-1.01, 7.11, 21.47], [-2.89, 6.5, 21.52], [-5.24, 5.7, 21.52], [-1.5, 8.65, 20.33], [-4.71, 7.61, 19.67], [-1.64, 8.87, 18.4], [-4.07, 6.1, 18.56], [-5.85, 5.32, 18.46], [-2.28, 6.88, 18.46], [-4.58, 7.59, 17.36]], "largest_force_eV_per_A": 0.184}, "notes_on_the_results": {"warnings": ["HoAs has few states at its Fermi level, which its faces, strain or doping can therefore move, and it's calculated without spin–orbit coupling."]}, "run_times": ["structure search with the learned potential PET-MAD and D3 (136 atoms): 308 s on 16 vCPUs (AMD EPYC).", "r²SCAN+rVV10 relaxation of a slab in our DFT code, 3 runs (40 to 136 atoms): 37 to 721 s each on 16 vCPUs (Intel Xeon).", "r²SCAN+rVV10 single point of a slab in our DFT code (136 atoms): 251 s on 60 vCPUs (AMD EPYC).", "r²SCAN+rVV10 single point of a slab in our DFT code, 2 runs (40 to 96 atoms): 155 to 284 s each on 16 vCPUs (Intel Xeon)."]}